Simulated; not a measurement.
{"formula": "Sc3Ir4Ga", "space_group": "Pmmm", "property": "orbital make-up of the electronic states", "method": {"name": "r²SCAN, with Löwdin's projections of the states", "program": "our DFT code", "known_error": "In our tests on 61 crystals, our DFT code and VASP agreed within 0.05 eV on a centre and 1 point on a share nine times in ten, but another choice of orbitals often changes a share by 10 to 60% of itself, and typically moves a centre by 0.1 eV, or by 0.3 for an early metal's d and 0.7 for a metal's p."}, "notes": ["Our DFT code projects the states on free atoms' orbitals, made orthogonal by Löwdin's method, and our own script averages over energy, so counts and shares are approximate.", "A shell's centre is the mean energy of the middle 80% of its filled states, over all its element's atoms, and its marks are the means around their 10% and 90% points. Its count includes its share of the bonds, so a formally empty shell has one too.", "Energies are from the Fermi level, and states are counted down to −12 eV, or −17 for Sc 3d, Ga 4s and Ga 4p. A shell may have gaps between its marks, so its centre is a mean and needn't be a level. Weight in a distant band can pull a mark far out, and the centre too.", "Densities of states are of both spins, and are converged to about 5%, except beside narrow peaks and in dips. Those at the Fermi level are averaged over about 0.1 eV, so beside a steep edge they take in its tail.", "The rest of the states lies in shells that aren't named, such as most elements' outer s, or in no orbital, as between the atoms. Most metals' empty p shells aren't projected on, so their neighbours' counts and shares take in part of that weight.", "The d shell of Sc is wide enough to take in part of the neighbours' states, so its weight in the filled states and at the Fermi level can be too high.", "These states are calculated without spin–orbit coupling, which would split Ir 5d."], "structure": {"cell": {"a": 3.222, "b": 4.429, "c": 8.858}, "sites": [["Sc", "1a", 0, 0, 0], ["Sc", "2r", 0, 0.5, 0.2573], ["Ir", "1f", 0.5, 0.5, 0], ["Ir", "1h", 0.5, 0.5, 0.5], ["Ir", "2s", 0.5, 0, 0.2595], ["Ga", "1c", 0, 0, 0.5]], "relaxed_in": "r²SCAN", "starting_structure": "a calculated one from the Alexandria database"}, "values": {"filled_shells": {"Sc 3d": {"electrons_per_atom": 1.9, "centre_eV": -3.22, "lower_mark_eV": -5.2, "upper_mark_eV": -1.0}, "Ir 5d": {"electrons_per_atom": 8.1, "centre_eV": -3.23, "lower_mark_eV": -4.9, "upper_mark_eV": -1.7}, "Ga 4s": {"electrons_per_atom": 1.1, "centre_eV": -8.02, "lower_mark_eV": -9.8, "upper_mark_eV": -3.7}, "Ga 4p": {"electrons_per_atom": 2.4, "centre_eV": -4.4, "lower_mark_eV": -7.2, "upper_mark_eV": -1.3}}, "states_at_the_fermi_level_per_eV_per_atom": 0.13, "mean_states_per_eV_per_atom_in_ranges_from_the_fermi_level": {"−1.5 to 0 eV": 0.32, "−0.3 to 0 eV": 0.11, "0 to 0.3 eV": 0.23, "0 to 1.5 eV": 0.55}, "shares_at_the_fermi_level_percent": {"Ir 5d": 66, "Sc 3d": 13, "Ga 4p": 4, "Ga 4s": 2, "the rest": 15}, "states_at_the_fermi_level_per_eV_per_atom_of_its_element": {"Sc 3d": 0.042, "Ir 5d": 0.17, "Ga 4s": 0.019, "Ga 4p": 0.042}}, "ground_state": {"method": "r²SCAN", "program": "our DFT code", "energy_above_hull_meV_per_atom": 26, "magnetic_order": "none"}, "notes_on_the_results": {"notes": ["Within 1.5 eV of the Fermi level the density of states, per eV and atom and averaged over about 0.1 eV, is highest (0.78) at +0.65 eV. Within 1.5 eV of the Fermi level it is lowest (0.074) at −0.05 eV.", "The remaining notes are on the crystal's structure and ground state.", "Another structure of this formula, one built by analogy with a form of Sc₃Rh₄Ga, in space group R-3m, lies 11 meV per atom below the crystal."]}, "run_times": {"this_property": ["Our DFT code, r²SCAN single point with density of states (8 atoms, 352 k-points, 2,400-point k-mesh for the density of states): 29 s on 16 vCPUs (AMD EPYC)."]}}